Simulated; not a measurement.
{"formula": "Cr5(PO4)4", "space_group": "P-1", "property": "electric field gradients and quadrupole couplings", "method": {"name": "r²SCAN+U (U = 1 eV on Cr)", "program": "dft", "known_error": "In our tests on 74 crystals, none a known magnet or with a U, 83 quadrupole couplings lay typically 10% from the measured ones, but small ones can be far off, and in four salts with nearly degenerate d orbitals Fe's Mössbauer splittings were mostly 1.6 to 3 times too large."}, "notes": ["The gradients are for atoms at rest. Vzz is the tensor's principal value of largest size. A coupling is the size of eQVzz/h, for the isotope's tabulated quadrupole moment Q (Stone, IAEA, INDC(NDS)-0833, 2021). A site's number counts its element's sites in the structure's order.", "The gradients are those of the magnetic state, whose order, uneven filling of the orbitals or slight distortion can give a site a gradient or an asymmetry that the structure's symmetry forbids. Where it makes a site's atoms differ, the largest is given. An NQR line leaves out the hyperfine field of that order, which would split it.", "The remaining notes are on the crystal's structure and ground state.", "In our tests on oxides, the gap in r²SCAN with a U missed measured ones by 0.5 eV on average, and was about as often too wide as too narrow.", "r²SCAN+U can choose the wrong magnetic order, or give one to a crystal that really has none."], "caution": "Some of these results are doubtful; see the notes after them.", "structure": {"cell": {"a": 5.111, "b": 7.924, "c": 8.124, "alpha": 112.59, "beta": 92, "gamma": 98.46}, "sites": [["Cr", "1a", 0, 0, 0], ["Cr", "2i", 0.1127, 0.2556, 0.7659], ["Cr", "2i", 0.3711, 0.5874, 0.3476], ["P", "2i", 0.1296, 0.1941, 0.4193], ["P", "2i", 0.3606, 0.6939, 0.9711], ["O", "2i", 0.044, 0.0039, 0.2635], ["O", "2i", 0.0941, 0.7487, 0.4552], ["O", "2i", 0.1971, 0.6556, 0.1137], ["O", "2i", 0.2656, 0.8358, 0.9149], ["O", "2i", 0.2354, 0.3363, 0.3482], ["O", "2i", 0.3356, 0.1759, 0.5579], ["O", "2i", 0.3248, 0.504, 0.8024], ["O", "2i", 0.3419, 0.2519, 0.9611]], "relaxed_in": "r²SCAN+U (U = 1 eV on Cr)", "starting_structure": "a calculated one from the Materials Project"}, "values": {"sites": {"Cr1": {"Vzz_1e21_V_per_m2": 3.06, "asymmetry": 0.59, "isotope": "53Cr", "quadrupole_coupling_size_MHz": 11.1, "highest_NQR_line_MHz": 5.86}, "Cr2": {"Vzz_1e21_V_per_m2": 1.73, "asymmetry": 0.74, "isotope": "53Cr", "quadrupole_coupling_size_MHz": 6.26, "highest_NQR_line_MHz": 3.4}, "Cr3": {"Vzz_1e21_V_per_m2": 6.05, "asymmetry": 0.7, "isotope": "53Cr", "quadrupole_coupling_size_MHz": 22.0, "highest_NQR_line_MHz": 11.8}, "P1": {"Vzz_1e21_V_per_m2": 2.29, "asymmetry": 0.94}, "P2": {"Vzz_1e21_V_per_m2": -3.2, "asymmetry": 0.45}, "O1": {"Vzz_1e21_V_per_m2": 9.52, "asymmetry": 0.67, "Vzz_axis": "towards a neighbouring P", "isotope": "17O", "quadrupole_coupling_size_MHz": 5.9, "highest_NQR_line_MHz": 1.65}, "O2": {"Vzz_1e21_V_per_m2": 8.46, "asymmetry": 0.88, "Vzz_axis": "towards a neighbouring P", "isotope": "17O", "quadrupole_coupling_size_MHz": 5.23, "highest_NQR_line_MHz": 1.41}, "O3": {"Vzz_1e21_V_per_m2": 9.64, "asymmetry": 0.57, "Vzz_axis": "towards a neighbouring P", "isotope": "17O", "quadrupole_coupling_size_MHz": 5.96, "highest_NQR_line_MHz": 1.69}, "O4": {"Vzz_1e21_V_per_m2": 8.95, "asymmetry": 0.33, "Vzz_axis": "towards a neighbouring P", "isotope": "17O", "quadrupole_coupling_size_MHz": 5.54, "highest_NQR_line_MHz": 1.63}, "O5": {"Vzz_1e21_V_per_m2": 9.59, "asymmetry": 0.1, "Vzz_axis": "towards a neighbouring P", "isotope": "17O", "quadrupole_coupling_size_MHz": 5.93, "highest_NQR_line_MHz": 1.78}, "O6": {"Vzz_1e21_V_per_m2": 7.74, "asymmetry": 0.59, "Vzz_axis": "at 16° to its shortest bond (to P)", "isotope": "17O", "quadrupole_coupling_size_MHz": 4.79, "highest_NQR_line_MHz": 1.36}, "O7": {"Vzz_1e21_V_per_m2": 9.14, "asymmetry": 0.86, "Vzz_axis": "towards a neighbouring P", "isotope": "17O", "quadrupole_coupling_size_MHz": 5.66, "highest_NQR_line_MHz": 1.53}, "O8": {"Vzz_1e21_V_per_m2": 10.3, "asymmetry": 0.41, "Vzz_axis": "towards a neighbouring P", "isotope": "17O", "quadrupole_coupling_size_MHz": 6.37, "highest_NQR_line_MHz": 1.85}}}, "ground_state": {"method": "r²SCAN+U", "program": "dft", "energy_above_hull_meV_per_atom": 45, "magnetic_order": "ferrimagnetic", "kind_of_order_is_decided_in_this_method": false}, "notes_on_the_results": {"notes": ["By Löwdin's projections, O3's p orbital along the axis of Vzz holds 1.56 electrons, and the two across it 1.79 each on average; O5's p orbital along the axis of Vzz holds 1.57 electrons, and the two across it 1.79 each on average; O8's p orbital along the axis of Vzz holds 1.54 electrons, and the two across it 1.79 each on average. These counts move charge from anions to cations, so they compare only between sites with like neighbours, and to about 0.03 electron. In our tests such counts followed large changes of a gradient, but not always those of about 10%.", "Where the asymmetry is near 1, Vzz's sign and axis say little.", "The remaining notes are on the crystal's structure and ground state.", "The magnetic order is undecided, since the lowest states are too close to rank with confidence.", "The gap depends on the order: in r²SCAN+U and on the same k-points, another state, with opposed spins and no net moment, has a gap that is 0.06 eV narrower.", "In its magnetic order, a distortion shifts atoms by up to 0.01 Å, which is averaged out in the structure that is given.", "The electrons with a U may settle in several states, and this is the lowest that a search found in this cell."]}, "run_times": {"this_property": ["r²SCAN+U single point with electric field gradients (25 atoms, 160 k-points, spin-polarised): 99 s on 16 vCPUs (AMD EPYC).", "r²SCAN+U single point (25 atoms, 160 k-points, spin-polarised): 1.9 min on 16 vCPUs (AMD EPYC).", "Together these used 57 vCPU-minutes."]}}